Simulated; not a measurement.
{"formula": "Rb", "space_group": "I4_1/amd", "property": "plasma frequency and Fermi velocity", "method": {"name": "r²SCAN", "program": "The DFT code and BoltzTraP2 26.3.1", "known_error": "In our tests on 28 metals, its plasma frequencies missed the measured ones by 13% in the median and were mostly too high, most of all in the magnets Fe and FeSn, at 1.7 and 2.6 times the measured."}, "notes": ["BoltzTraP2 interpolated the bands from 108 irreducible k-points. The sums over the Fermi surface are at 300 K, without spin–orbit coupling. The plasma frequency is Drude's, unscreened. All electrons are taken to have one mean free path λ, which isn't calculated. Correlations that make electrons heavier are left out."], "caution": "The crystal's structure or ground state is in some doubt; see the notes after the results.", "values": {"plasma_frequency_eV": 3.71, "rms_fermi_velocity_1e5_m_per_s": 7.66, "resistivity_times_mean_free_path_1e-16_ohm_m2": 28.0, "lowest_plasma_frequency_eV": 3.62, "highest_plasma_frequency_eV": 3.88, "resistivity_times_mean_free_path_along_best_axis_1e-16_ohm_m2": 26.4, "resistivity_times_mean_free_path_along_worst_axis_1e-16_ohm_m2": 28.9}, "measured": ["Measured on Rb (Im-3m): plasma energy 3.65 eV (from optical plasma edge, core polarisation neglected)."], "structure": {"origin_choice": 2, "cell": {"a": 4.732, "c": 17.42}, "sites": [["Rb", "4a", 0, 0.75, 0.125]], "relaxed_in": "r²SCAN", "starting_structure": "a calculated one from the Materials Project"}, "ground_state": {"method": "r²SCAN", "program": "dft", "energy_above_hull_meV_per_atom": 61, "magnetic_order": "none"}, "notes_on_the_results": {"notes": ["The plasma frequency is 3.62 eV in the ab plane and 3.88 along c, with a root mean square of 3.71. On their own k-mesh, these sums have 0.88 states per eV and atom at the Fermi level.", "The resistivity times λ is 28.9 × 10⁻¹⁶ Ω m² in the ab plane and 26.4 along c, with a harmonic mean of 28.0.", "The remaining notes are on the crystal's structure and ground state.", "Another structure of this formula, a measured one (COD 9012877) in space group Im-3m, lies 61 meV per atom below the crystal."]}, "run_times": {"this_property": ["r²SCAN single point with band energies, 3 runs (2 atoms, 243 k-points): from 7 s (bands at 46 k-points) to 16 s (bands at 320 k-points) on 4 vCPUs (AMD EPYC), summing to 31 s.", "BoltzTraP2, band interpolation and Boltzmann transport, 2 runs (2 atoms, 3 bands): 4 s (46 irreducible k-points) and 4 s (108 irreducible k-points) on 4 vCPUs (AMD EPYC).", "Together these used 2.6 vCPU-minutes."]}}